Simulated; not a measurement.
{"formula": "Mn(N2H5)2(SO4)2", "space_group": "P-1", "property": "magnetocrystalline anisotropy and orbital moments", "method": {"name": "r²SCAN with spin–orbit coupling, in the projected form, by second variation", "program": "dft", "known_error": "On insulators with first-row d³ or high-spin d⁵ ions in our tests, it missed the measured anisotropy by up to 0.35 meV per magnetic atom. On eight of those in the DFT code, second variation missed by up to 0.13 meV, which was half of that crystal's measured value, and gave the wrong sign for one with a tiny anisotropy. r²SCAN has no unique form for spins that can tilt. On 60 random magnets with small cells, in the DFT code but with older PAW data and coarser k-meshes, the spin–orbit part in its multicollinear form, which we trust less, differed from the projected form's by a median of 21%, and had the other sign for 6. In the projected form, second variation came within 10% of self-consistent runs for 56 of the 58 of those that had both."}, "notes": ["In the calculated order, spins are opposed in all of the Mn–Mn pairs at 5.41 Å and in none at 5.77 Å. The real crystal's pattern can be another.", "Spin–orbit coupling is added to the collinear state by second variation. In r²SCAN the spin moments within atomic spheres are Mn ±4.25 μB. This calculation leaves out the U, so its moments and gap differ from the ground state's. Without spin–orbit coupling, and on a rough k-mesh, the gap is about 3.6 eV.", "The anisotropy is for 0 K, and includes the dipolar energy.", "The remaining notes are on the crystal's structure and ground state.", "In our tests on oxides of divalent Mn or Ni, the gap in r²SCAN with a U was mostly too narrow, by up to 1.8 eV.", "r²SCAN+U+rVV10 can choose the wrong magnetic order, or give one to a crystal that really has none."], "values": {"anisotropy_constant_MJ_per_m3": 0.021, "anisotropy_energy_meV_per_magnetic_atom": 0.028, "easy_axis": "[−0.16 1 −0.40]", "hard_axis": "[1 0.15 −0.01]", "direction_is_clear_of_the_known_error": false}, "structure": {"cell": {"a": 5.406, "b": 5.767, "c": 7.332, "alpha": 93.44, "beta": 104.29, "gamma": 99.07}, "sites": [["Mn", "1a", 0, 0, 0], ["N", "2i", 0.0697, 0.8211, 0.2674], ["N", "2i", 0.2666, 0.6756, 0.2872], ["H", "2i", 0.0951, 0.287, 0.7215], ["H", "2i", 0.1279, 0.9349, 0.3884], ["H", "2i", 0.2206, 0.5496, 0.1739], ["H", "2i", 0.2888, 0.5969, 0.4129], ["H", "2i", 0.4387, 0.7856, 0.2888], ["S", "2i", 0.3605, 0.7431, 0.7788], ["O", "2i", 0.1639, 0.7183, 0.8909], ["O", "2i", 0.3077, 0.5275, 0.6446], ["O", "2i", 0.3393, 0.9518, 0.6721], ["O", "2i", 0.3766, 0.2353, 0.0919]], "relaxed_in": "r²SCAN+U+rVV10 (U = 1.7 eV on Mn)", "starting_structure": "a measured one from the Crystallography Open Database"}, "ground_state": {"method": "r²SCAN+U+rVV10", "program": "dft", "energy_above_hull_meV_per_atom": 91, "magnetic_order": "antiferromagnetic"}, "notes_on_the_results": {"notes": ["The easiest direction comes out as [−0.16 1 −0.40]. Spins along [0.38 0.71 1] cost 0.0283 meV per magnetic atom more, and along [1 0.15 −0.01], the hardest, 0.0464. The barrier between the first two is K = 0.0209 MJ/m³. K is less than semilocal functionals usually miss by in an insulator, so which direction is easier isn't settled.", "In meV per magnetic atom, the energy along [0.38 0.71 1] less that along [−0.16 1 −0.40] is made of +0.0179 from spin–orbit coupling in second variation and +0.0105 from the dipolar fields between the atoms (without a sample's shape). Half the change in each element's spin–orbit energy is Mn +0.0126, N +0.0000, H +0.0000, S +0.0017, O +0.0037. That splits what two elements cause together equally between them, and would add up to the first part if second order were exact.", "Orbital moments projected on orthogonalised (Löwdin) atomic orbitals are all under 0.002 μB.", "The dipolar part is summed over the spin density of the run without spin–orbit coupling. It leaves out each atom's field on itself, taking an atom to be all the points that lie nearest to it. With touching spheres as the atoms, it would be +0.0081 meV per magnetic atom, in place of +0.0105.", "In its projected form, r²SCAN sees the spin density only along the direction that is being tested, so a tilt of the spins away from that direction has no exchange field.", "The finest k-mesh has 192 points, with a smearing of 0.05 eV. The directions are compared by their free energies at that smearing. The PAW data and the cutoff, of 594 eV, are the defaults of the DFT code."]}, "run_times": {"this_property": ["r²SCAN single point (50 atoms, 24 k-points, spin-polarised): 13 s on 8 vCPUs (Intel Xeon).", "NumPy and SciPy, dipolar sum over the spin density: 21 s on 8 vCPUs (Intel Xeon).", "r²SCAN single point with force-theorem magnetic anisotropy, continued from the converged state, 2 runs (50 atoms, 24 k-points, spin-polarised): 74 s and 3.9 min (192-point k-mesh for the non-self-consistent bands) on 8 vCPUs (Intel Xeon).", "Together these used 46 vCPU-minutes."]}}